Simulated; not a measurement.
{"fragment": "OH", "formula": "HO", "covered_by": "(Cp)*, 3 in the cell, or 1.9 a nm²", "abbreviations": {"Cp": "cyclopentadienyl, C5H5"}, "face": "Rh(111)", "about": "Part of a network of reactions for the thermal atomic layer deposition of Rh on itself. The slab was cut from the crystal at rev-vdW-DF2's lattice (a = 3.811 Å), and is 6.6 Å thick, with its lowest 50% of atoms held. In rev-vdW-DF2's tests of this slab with Cl, CO and an adatom, a finer k-mesh than the energies' moved an energy of adsorption by up to 0.01 eV (0.6%), a wider cell (where the site was the same) by 0.04 eV (2.1%), and more held layers by 0.06 eV (3.0%), where the percentages are of those energies' mean size. The clean slab has no moment in rev-vdW-DF2, but r²SCAN+rVV10 has a magnetic state that is 3 meV an atom lower, which isn't used.", "method": "Plane-wave PAW DFT in our DFT code. rev-vdW-DF2 made the structures and vibrations, from starts that learned potentials proposed, and r²SCAN+rVV10, optB88-vdW and RPBE are single points on those structures. optB88-vdW is close kin to rev-vdW-DF2, so their agreement shows little. RPBE has no dispersion, so it binds large fragments too weakly, to the slab and to each other. A star marks what is adsorbed. Energies are electronic, with no zero-point energy unless they say so. PET-MAD ran with D3 dispersion. The slab is Rh100, with its lowest 50 atoms held, in a cell of 1.57 nm² by 22.5 Å, with a dipole correction. Its k-mesh is 2×2 shifted for structures and 3×3 for energies, which are extrapolated from a Gaussian smearing of 0.2 eV. Each energy had a search for lower electronic states. rev-vdW-DF2's also tested for a magnet, and the other methods have spin only where it found one. In a bond or a structure the slab's atoms are marked (s) and the layer's (l), and z is from the slab's highest atom under the layer alone. Atoms count as bonded within 1.22 times the sum of their covalent radii plus 0.1 Å, and hollows of different stacking aren't told apart. Wavenumbers are with the slab held still, so by the reduced mass the stretch of a bond to one of its atoms is too low, by up to about half where that atom is much the lighter. The layer is held still too, so the stretch of a heavy atom's bond to one of its light atoms can be several times too low. The layer's copies are spectators, and whatever the equation names is added to them. Every structure has that same count, which stay whole on the slab but are arranged anew, and its energy is taken against the layer alone, as its own search arranged it, which needn't be the lowest way. What is added can squeeze the spectators into the rest of a small cell, which can cost more than on a wide face at this coverage. Only a metal atom that is added, bare or in a complex, may bond to spectators, and not if one of its ligands is their like. Any other bond to one counts as another species, and so as another step. Whether such a layer would form, or last at a process's temperature, isn't tested here.", "the_layer_alone_in_rev-vdW-DF2": {"copies_by_their_bonds": {"C to 1 Rh (×5)": 3}}, "known_errors": ["Against 9 binding energies of H, O and small molecules on Ru, Rh and Ir, derived from measurements, the mean absolute error was 0.33 eV (29% of the mean size) in rev-vdW-DF2, 0.49 (43%) in r²SCAN+rVV10, 0.33 (29%) in optB88-vdW and 0.29 (25%) in RPBE. In rev-vdW-DF2, all of them were too strong. RPBE's error is mostly that of NH₃ and two alkanes, which it binds too weakly or not at all. In rev-vdW-DF2, 7 differences between them of over 0.2 eV (0.61 on average) were 25% off, and 100% had the right sign. So rev-vdW-DF2 missed our pass mark (0.2 eV and 25%, with differences under 50% off and 85% right in sign). Trends between faces are barely tested. No measured case had a halogen, a precursor or a large ligand, or was on Mo or a compound.", "That check is of clean faces. Among spectators only two values were checked, water's binding among O on Ru and CO's barrier to burning among O on Rh (with 0.44 of a layer, against the measured 0.5), and the mean absolute error was 0.18 eV (20% of the mean size) in rev-vdW-DF2, 0.33 (37%) in r²SCAN+rVV10, 0.18 (21%) in optB88-vdW and 0.27 (30%) in RPBE. These are too few for a pass.", "A lower arrangement may exist. A fragment that is no step's reactant has seldom had such a start.", "Of 161 random states and tops on covered faces, a search twice as long from another seed found one lower by over 0.1 eV for 29 (18%), by 1.12 eV at most, and only a higher one for 25. It found one for 1 of the 2 that had none.", "In 14 random cases with no spin in the narrower cells, VASP's r²SCAN+rVV10 gave the saddles' heights over their two ends within 0.008 eV of this program's on average (1.0% of their mean size), and 0.04 eV at worst."], "search": "The learned potential PET-MAD relaxed 73 starts, and then 32 changes to the lowest. Some were set aside, as it bonded to a spectator (6 starts). Another learned potential relaxed the lowest again. DFT relaxed 4 of the proposed structures.", "reaction": "H2O(g) → OH* + 0.5 H2(g)", "its_energy_eV": {"covered": {"rev-vdW-DF2": -0.01, "r²SCAN+rVV10": -0.14, "optB88-vdW": -0.07, "RPBE": 0.51, "range": "0.65 eV, 356% of their mean size (0.13 eV without RPBE)", "signs": "differ, but only by RPBE's"}, "clean": {"rev-vdW-DF2": -0.02, "r²SCAN+rVV10": -0.18, "optB88-vdW": -0.05, "RPBE": 0.53}}, "rise_from_the_clean_face_eV": {"rev-vdW-DF2": 0.0, "r²SCAN+rVV10": 0.05, "optB88-vdW": -0.02, "RPBE": -0.02, "range": "0.07 eV, of values near zero (0.07 eV without RPBE)", "signs": "too near zero to tell"}, "in_rev-vdW-DF2": {"bonded": "O to 2 Rh", "bonded_on_the_clean_face": "O to 3 Rh", "bonds_to_the_slab_Å": {"O1–Rh(s)": [2.14, 2.17]}, "own_bonds_Å": {"O1–H2": 0.98}, "bader_charge_e": -0.48, "bader_charges_e": {"O1": -1.0, "H2": 0.52}, "work_function_eV": {"the_layer_alone": 4.02, "with_it": 4.02}, "wavenumbers_cm-1": "167 212 362 639 668 3529", "to_the_nearest_spectators_Å": ["O1–H(l) 2.38", "O1–H(l) 2.38", "H2–H(l) 2.73"], "structure_Å": "O1 0.00 0.00 1.57; H2 0.03 0.90 1.95; Rh(s) -1.30 0.09 -0.12; Rh(s) 1.34 0.10 -0.14; H(l) 1.91 -1.17 2.37; H(l) -1.50 -1.66 2.39; H(l) -2.32 2.18 2.49"}, "notes": ["Some of the clean face's values are from a cell of another width."], "run_times": ["a search for a fragment's layers with the learned potential PET-MAD (160 atoms): 1,438 s on 16 vCPUs (AMD EPYC).", "anneals by molecular dynamics, and relaxations with a learned potential, and not DFT (130 atoms): 100 s on one shared H100.", "relaxations with a learned potential, and not DFT, 2 runs (130 to 132 atoms): 1 to 2 s each on one shared H100.", "rev-vdW-DF2 relaxation of a slab in our DFT code, 9 runs (130 to 132 atoms): 118 to 468 s each on 16 vCPUs (AMD EPYC, Intel Xeon).", "rev-vdW-DF2 single point on a slab in our DFT code, with a search for lower electronic states, 4 runs (130 to 132 atoms): 82 to 1,258 s each on 16 vCPUs (AMD EPYC, Intel Xeon).", "a search for a fragment's poses with the learned potential PET-MAD (102 atoms): 119 s on 16 vCPUs (AMD EPYC).", "a search for a fragment's poses among spectators with the learned potential PET-MAD (132 atoms): 408 s on 16 vCPUs (AMD EPYC).", "r²SCAN+rVV10 single point on a slab in our DFT code, with a search for lower electronic states, 2 runs (130 to 132 atoms): 426 to 442 s each on 16 vCPUs (AMD EPYC).", "optB88-vdW single point on a slab in our DFT code, with a search for lower electronic states, 2 runs (130 to 132 atoms): 105 to 140 s each on 16 vCPUs (AMD EPYC).", "RPBE single point on a slab in our DFT code, with a search for lower electronic states, 2 runs (130 to 132 atoms): 123 to 167 s each on 16 vCPUs (AMD EPYC, Intel Xeon).", "rev-vdW-DF2 force constants of an adsorbate by finite differences in our DFT code (132 atoms): 593 s on 16 vCPUs (Intel Xeon)."]}